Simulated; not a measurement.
{"formula": "TlOsHCl6", "space_group": "Cm", "property": "Bader charges", "method": {"name": "r²SCAN+rVV10, with Bader's analysis of the density", "program": "our DFT code", "known_error": "In our tests on over 100 crystals, our DFT code's and VASP's mean charges of an element differed by 0.01 e in the median, and by about 0.3 e at most, in perchlorates, where our DFT code's match a calculation with all the electrons."}, "notes": ["Sites are numbered by element in the order of the structure's list, and are given only where an element's atoms differ by 0.05 e or more.", "A Bader charge is not an oxidation state: in a salt it's usually smaller, and in an alloy it also counts how the atoms share the space.", "Our own script averages the atoms' charges, and gives any maximum of the density on a bond between two like atoms of a non-metal or metalloid to those atoms.", "The values leave out spin–orbit coupling.", "The remaining notes are on the crystal's structure and ground state.", "Without a U, the gap in r²SCAN+rVV10 of a compound with moments on an open d shell can be several times too narrow.", "The magnetic orders were compared without spin–orbit coupling, which is strong on Os, and can change which is lowest.", "r²SCAN+rVV10 can choose the wrong magnetic order, or give one to a crystal that really has none."], "values": {"mean_charges_e": {"Tl": 0.8, "Os": 1.51, "H": 0.42, "Cl": -0.45}, "charges_of_unlike_sites_e": {"Cl1": -0.35, "Cl2": -0.43, "Cl3": -0.48, "Cl4": -0.49}, "mean_basin_volumes_Å3": {"Tl": 31.6, "Os": 13.6, "H": 2.4, "Cl": 27.9}}, "structure": {"cell": {"a": 11.276, "b": 6.862, "c": 5.982, "beta": 98.6}, "sites": [["Tl", "2a", 0, 0, 0], ["Os", "2a", 0.3855, 0, 0.2731], ["H", "2a", 0.3751, 0, 0.7601], ["Cl", "2a", 0.2751, 0, 0.5789], ["Cl", "2a", 0.4948, 0, 0.9687], ["Cl", "4b", 0.0102, 0.2581, 0.4486], ["Cl", "4b", 0.2603, 0.2401, 0.0938]], "relaxed_in": "r²SCAN+rVV10", "starting_structure": "a calculated one from the Alexandria database"}, "ground_state": {"method": "r²SCAN+rVV10", "program": "our DFT code", "energy_above_hull_meV_per_atom": 55, "magnetic_order": "antiferromagnetic"}, "notes_on_the_results": {"notes": ["The basins leave out 6% of the cell, where the density is under 0.001 electrons per bohr³.", "The remaining notes are on the crystal's structure and ground state.", "The crystal's relaxation began in space group P1 with 9 atoms in the primitive cell, and ended within 0.03 Å of the higher symmetry of space group Cm."]}, "run_times": {"this_property": ["Our DFT code, r²SCAN+rVV10 single point with Bader charges (18 atoms, 90 k-points, spin-polarised): 2.8 min on 16 vCPUs (Intel Xeon)."]}}